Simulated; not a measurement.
{"formula": "KHgPdCl6", "space_group": "C2", "property": "magnetic ground state among collinear orders", "method": {"name": "r²SCAN+rVV10", "program": "dft", "known_error": "On insulators without a U in our tests, it told rightly whether a magnet has a net moment or is an antiferromagnet in 124 of 135, missed measured ordered moments by 0.4 μB on average, and gave an order to 9 of 22 that really have none. Its competing phases and elements may have used any of our builds. Put on one zero, their energies agreed within 0.13 meV per atom in nine of ten, but about one magnetic run in fifty ended in another state."}, "notes": ["The moments are spins alone, and a site's is that within a sphere whose radius is about 0.4 of its atom's shortest bond.", "A label such as Cl3 counts that element's sites, in the structure's order.", "The values with spin–orbit coupling rest on a further run, with no atom moved and the spins started along c. All the others leave it out.", "Without a U, the gap in r²SCAN+rVV10 of a compound with moments on an open d shell can be several times too narrow."], "caution": "Some of these results are doubtful; see the notes after them.", "values": {"magnetic_order": "antiferromagnetic", "kind_of_order_is_decided_in_this_method": false, "net_moment_μB_per_formula_unit": 0.0, "site_moments_μB": {"Pd": [0.55, -0.55], "Cl3": [0.15, -0.15]}, "with_spin_orbit": {"sizes_of_spin_moments_μB": {"Pd": 0.55}}, "without_it_on_the_same_k_points": {"sizes_of_spin_moments_μB": {"Pd": 0.55}}, "list_of_orders": [{"order": "the ground state's order (spins opposed in half of the Pd–Pd pairs at 6.47 Å and none at 6.62 Å)", "energy_meV_per_magnetic_atom": -1.0}, {"order": "spins opposed in none of the Pd–Pd pairs at 6.47 Å and all at 6.62 Å", "energy_meV_per_magnetic_atom": -0.6}, {"order": "spins opposed in half of the Pd–Pd pairs at 6.47 Å and all at 6.62 Å", "energy_meV_per_magnetic_atom": -0.5}, {"order": "spins opposed in all of the Pd–Pd pairs at 6.47 Å and all at 6.62 Å", "energy_meV_per_magnetic_atom": -0.4}, {"order": "parallel spins", "energy_meV_per_magnetic_atom": 0}]}, "structure": {"cell": {"a": 6.925, "b": 10.937, "c": 6.618, "beta": 93.74}, "sites": [["K", "2a", 0, 0, 0], ["Hg", "2b", 0, 0.6843, 0.5], ["Pd", "2b", 0, 0.3313, 0.5], ["Cl", "4c", 0.138, 0.4848, 0.7067], ["Cl", "4c", 0.163, 0.1847, 0.7042], ["Cl", "4c", 0.2151, 0.8197, 0.7349]], "relaxed_in": "r²SCAN+rVV10", "starting_structure": "a calculated one from the Alexandria database"}, "ground_state": {"method": "r²SCAN+rVV10", "program": "dft", "energy_above_hull_meV_per_atom": 73}, "notes_on_the_results": {"notes": ["By their coarse meshes of k-points, the list's energies can be several meV off.", "The magnetic order is undecided, since the lowest states are too close to rank with confidence. One of them has a net moment of 1.0 μB per formula unit, and the values are for another. Spins are opposed in half of the Pd–Pd pairs at 6.47 Å and in none at 6.62 Å. The spins form alternating (110) layers, 5.8 Å apart. With its spins parallel, the net moment is 1.00 μB per formula unit, which counts the spin outside the spheres too.", "This is the lowest state found from seven collinear starts. The list's distances and energies, per Pd, are from rougher runs with fewer k-points, on the structure relaxed from parallel spins. With the full k-points, and relaxed only where that promised a gain, this state lies 1.0 meV per Pd below parallel spins. Relaxing this order promised next to no gain, so its structure is the one to which the parallel start relaxed. In the rougher runs, an opposed order at −1.0 meV per Pd has a gap in r²SCAN+rVV10 that is 0.07 eV wider than parallel spins'. The list leaves out further states, from +0.1 up."]}}